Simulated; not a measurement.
{"formula": "SeS", "space_group": "C2", "property": "Seebeck coefficient against doping and temperature", "of": {"carriers": "electrons"}, "method": {"name": "Boltzmann equation at a constant relaxation time, on r²SCAN's bands with spin–orbit coupling and without rVV10", "program": "The DFT code and BoltzTraP2 26.3.1", "known_error": "In our only tests with gaps over 1 eV in r²SCAN, on three oxides and TiCoSb, whose gaps reach 2.2 eV, it fell short of all 14 measured coefficients, typically by a third."}, "notes": ["BoltzTraP2 interpolated the bands from 589 k-points that symmetry leaves distinct, and misses further points near the edges by about 1 meV.", "Each mass is that of one parabolic band with as many electrons and the same conductivity or Seebeck coefficient.", "The values without an axis are for grains of all orientations side by side. In so low a symmetry the axes are the conductivity's principal ones, which are found anew at each doping and temperature.", "While one sign of carrier conducts, the coefficient depends on how the relaxation time changes with energy, and not on its length. The second set of values has scattering in proportion to the density of states, which in doped crystals missed measurements by more, nearly always falling short, and sometimes had the wrong sign.", "Doping only moves the Fermi level in the static crystal's bands, which is crude at 10²¹ per cm³. Phonon drag and polarons are left out, and whether the crystal can be so doped or so heated isn't calculated.", "The remaining notes are on the crystal's structure and ground state.", "The gap in r²SCAN+rVV10 is typically 20 to 30% too narrow, by our tests."], "caution": "Some of these results are doubtful; see the notes after them.", "values": {"net_doping_per_cm3": [1e+18, 1e+19, 1e+20, 1e+21], "seebeck_coefficient_microvolt_per_K": {"300 K": [-527, -331, -154, -66], "600 K": [-644, -447, -258, -111], "900 K": [-711, -514, -320, -148]}, "seebeck_coefficient_with_scattering_by_density_of_states_microvolt_per_K": {"300 K": [-468, -272, -94, -38], "600 K": [-562, -364, -176, -67], "900 K": [-628, -431, -239, -95]}, "seebeck_coefficient_by_axis_microvolt_per_K": {"best conducting": {"300 K": [-525, -328, -151, -61], "600 K": [-637, -440, -251, -104], "900 K": [-703, -505, -311, -140]}, "second": {"300 K": [-534, -338, -162, -73], "600 K": [-659, -462, -273, -123], "900 K": [-731, -534, -340, -167]}, "third": {"300 K": [-540, -345, -173, -86], "600 K": [-683, -486, -298, -136], "900 K": [-748, -552, -356, -172]}}, "conductivity_over_relaxation_time_1e18_per_ohm_m_s": {"300 K": [0.038, 0.38, 3.6, 28], "600 K": [0.033, 0.33, 3.2, 27], "900 K": [0.029, 0.29, 2.9, 26]}, "conductivity_over_relaxation_time_by_axis_1e18_per_ohm_m_s": {"best conducting": {"300 K": [0.093, 0.93, 8.7, 63], "600 K": [0.078, 0.77, 7.5, 60], "900 K": [0.067, 0.67, 6.5, 56]}, "second": {"300 K": [0.013, 0.13, 1.2, 11], "600 K": [0.012, 0.12, 1.2, 11], "900 K": [0.012, 0.12, 1.2, 11]}, "third": {"300 K": [0.0078, 0.078, 0.78, 9.7], "600 K": [0.0084, 0.084, 0.86, 9.8], "900 K": [0.0091, 0.091, 0.92, 9.8]}}, "undoped_seebeck_coefficient_microvolt_per_K": {"900 K": -179}, "undoped_seebeck_coefficient_with_scattering_by_density_of_states_microvolt_per_K": {"900 K": -237}, "undoped_seebeck_coefficient_by_axis_microvolt_per_K": {"best conducting": {"900 K": -522}, "second": {"900 K": 553}, "third": {"900 K": -106}}, "undoped_conductivity_over_relaxation_time_1e18_per_ohm_m_s": {"900 K": 0.00089}, "undoped_conductivity_over_relaxation_time_by_axis_1e18_per_ohm_m_s": {"best conducting": {"900 K": 0.0016}, "second": {"900 K": 0.0007}, "third": {"900 K": 0.00038}}, "undoped_carriers_of_each_sign_per_cm3": {"900 K": 1.8e+16}, "fermi_level_above_the_conduction_band_bottom_eV": {"300 K": [-0.09, -0.03, 0.05, 0.2], "600 K": [-0.25, -0.13, 0.0, 0.19], "900 K": [-0.44, -0.26, -0.07, 0.16]}, "conductivity_mass_in_electron_masses": {"300 K": [0.75, 0.75, 0.79, 1.0], "600 K": [0.86, 0.86, 0.89, 1.0], "900 K": [0.96, 0.97, 0.98, 1.1]}, "seebeck_mass_in_electron_masses": {"300 K": [1.3, 1.3, 1.4, 2.2], "600 K": [1.6, 1.6, 1.7, 2.0], "900 K": [1.8, 1.8, 1.8, 2.0]}, "highest_power_factor_over_relaxation_time_1e10_W_per_m_K2_s": {"300 K": 13, "600 K": 34, "900 K": 56}, "doping_at_that_power_factor_per_cm3": {"300 K": 8e+20, "600 K": 8e+20, "900 K": 1e+21}, "seebeck_coefficient_at_that_power_factor_microvolt_per_K": {"300 K": -74, "600 K": -126, "900 K": -148}, "with_a_coefficient_of_at_least_100_microvolt_per_K": {"highest_power_factor_over_relaxation_time_1e10_W_per_m_K2_s": {"300 K": 10}, "doping_at_that_power_factor_per_cm3": {"300 K": 3e+20}, "seebeck_coefficient_at_that_power_factor_microvolt_per_K": {"300 K": -101}}, "gap_of_these_bands_eV": 1.52}, "structure": {"cell": {"a": 8.059, "b": 5.379, "c": 5.013, "beta": 89.93}, "sites": [["Se", "4c", 0.1086, 0, 0.1683], ["S", "4c", 0.0966, 0.3586, 0.3541]], "relaxed_in": "r²SCAN+rVV10", "starting_structure": "a calculated one from the Alexandria database"}, "ground_state": {"method": "r²SCAN+rVV10", "program": "dft", "energy_above_hull_meV_per_atom": 56, "magnetic_order": "none"}, "notes_on_the_results": {"notes": ["The bands have a gap of 1.52 eV, against a gap of 1.53 eV without spin–orbit coupling.", "Within 0.3 eV of their bottom, the conduction bands have minima at Γ (one valley).", "The undoped values hang on the gap, and the coefficient above all on the assumption that electrons and holes have the same relaxation time. At 900 K they hold only for a perfect crystal, since a real one's defects can outnumber so few carriers. At 300 and 600 K the gap is too wide for the sums to give them.", "The highest power factor is sought among the dopings of 10¹⁷ to 10²¹ per cm³ that give the coefficient the carriers' own sign, and leave the Fermi level within 0.5 eV of the gap. At 900 K it is still rising at one of those limits. At 300 K its coefficient is under 100 μV/K in size, so the carriers' own conduction of heat would leave a poor thermoelectric.", "The remaining notes are on the crystal's structure and ground state.", "The crystal's relaxation moved far from the starting structure.", "Another structure of this formula, one built by analogy with a form of TeSe, in space group P1, lies 13 meV per atom below the crystal."]}, "run_times": {"this_property": ["r²SCAN single point, 2 runs (4 atoms): 7 s (72 k-points) and 13 s (360 k-points) on 4 vCPUs (AMD EPYC).", "r²SCAN single point with band energies, 2 runs (4 atoms, 72 k-points): 6 s (bands at 39 k-points) and 12 s (bands at 155 k-points) on 4 vCPUs (AMD EPYC).", "r²SCAN+SOC single point with band energies, 3 runs (4 atoms, 72 k-points): from 10 s (bands at 105 k-points) to 18 s (bands at 259 k-points) on 16 vCPUs (AMD EPYC), summing to 45 s.", "BoltzTraP2, band interpolation and Boltzmann transport (4 atoms, 10 bands, 589 irreducible k-points): 14 s on 4 vCPUs (AMD EPYC).", "BoltzTraP2, band interpolation and search for valleys (4 atoms, 10 bands, 589 irreducible k-points): 8 s on 4 vCPUs (AMD EPYC).", "Together these used 16 vCPU-minutes."]}}